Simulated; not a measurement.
{"formula": "Ga(SO4)F", "space_group": "C2/c", "property": "electronic permittivity and Born charges", "method": {"name": "HSE06 perturbation theory, with the ions held, on the structure from r²SCAN", "program": "dft", "known_error": "In our tests of HSE06 on 19 crystals without moments, the electronic permittivity was typically 2% from the measured one, and at worst 35% too low."}, "notes": ["The indices and the reflectance, at normal incidence, hold well below the gap and above the vibrations, and the polarisability is by Clausius and Mossotti's relation. A single permittivity is a mean over directions, and the single index and the reflectance follow from the mean electronic permittivity. The principal indices are listed lowest first, and the birefringence is their spread.", "Tensors have x along a and y in the plane of a and b, and a Born tensor is that of the atom at its site's listed position, with a row for each direction of the field. An element's sites are numbered in the structure's order.", "The structure's stability wasn't tested in HSE06.", "The remaining notes are on the crystal's structure and ground state.", "The gap in r²SCAN is typically 20 to 30% too narrow, by our tests."], "values": {"electronic_permittivity": 2.59, "refractive_index": 1.61, "principal_refractive_indices": [1.587, 1.602, 1.637], "birefringence": 0.05, "reflectance_below_the_gap": 0.054, "electronic_polarisability_Å3_per_formula_unit": 6.48, "electronic_permittivity_tensor": [[2.63, 0, -0.08], [0, 2.57, 0], [-0.08, 0, 2.57]], "born_charges_e": [{"site": "Ga", "mean": 3.56, "tensor": [[3.74, 0.34, -0.17], [0.76, 3.39, -0.05], [-0.14, 0.53, 3.56]]}, {"site": "S", "mean": 3.85, "tensor": [[3.87, 0, -0.15], [0, 3.81, 0], [-0.22, 0, 3.88]]}, {"site": "O1", "mean": -1.59, "tensor": [[-2.14, -0.7, 0.71], [-0.64, -1.3, 0.29], [0.72, 0.32, -1.32]]}, {"site": "O2", "mean": -1.53, "tensor": [[-1.11, 0.38, -0.32], [0.44, -1.87, 0.74], [-0.33, 0.76, -1.62]]}, {"site": "F", "mean": -1.18, "tensor": [[-1.11, 0, -0.47], [0, -0.86, 0], [-0.44, 0, -1.55]]}]}, "structure": {"cell": {"a": 7.17, "b": 7.021, "c": 7.179, "beta": 119.77}, "sites": [["Ga", "4c", 0.25, 0.25, 0], ["S", "4e", 0, 0.1336, 0.25], ["O", "8f", 0.0986, 0.261, 0.1606], ["O", "8f", 0.1662, 0.0156, 0.4229], ["F", "4e", 0, 0.6639, 0.25]], "relaxed_in": "r²SCAN", "starting_structure": "a calculated one, made by putting other elements into a structure from the Materials Project or the Crystallography Open Database and relaxing it with the learned potential PET-OMat"}, "ground_state": {"method": "r²SCAN", "program": "dft", "energy_above_hull_meV_per_atom": 0, "magnetic_order": "none"}, "run_times": {"this_property": ["HSE06 single point (14 atoms, 18 k-points): 8 s on 16 vCPUs (AMD EPYC).", "HSE06 DFPT permittivity and Born charges with their ground state (14 atoms, 18 k-points, further k-points of its own for the field's response): 33 s on 16 vCPUs (AMD EPYC).", "Together these used 11 vCPU-minutes."]}}